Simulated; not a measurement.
{"fragment": "CH3C(CH3)NC", "formula": "C4H6N", "covered_by": "Si*, 15 in the cell, or 13.0 a nm²", "face": "NiSi(111)", "about": "Part of a network of reactions for the thermal atomic layer deposition of NiSi on itself. The slab was cut from the crystal at rev-vdW-DF2's lattice (a = 5.156, b = 3.364, c = 5.600 Å), and is 8.2 Å thick, with its lowest 57% of atoms held and Ni and Si outermost. In rev-vdW-DF2 it had the lowest surface energy, by only 1 to 3%, of 39 endings of 9 low-index faces that aren't polar, each in its smallest cell, at chemical potentials midway between those of the film's equilibria with its two neighbouring solids. In rev-vdW-DF2's tests of this slab with Cl, CO and an adatom, a finer k-mesh than the energies' moved an energy of adsorption by up to 0.01 eV (0.8%), a wider cell (where the site was the same) by 0.009 eV (0.7%), and more held layers by 0.03 eV (2.3%), where the percentages are of those energies' mean size.", "method": "Plane-wave PAW DFT in our DFT code. rev-vdW-DF2 made the structures and vibrations, from starts that learned potentials proposed, and r²SCAN+rVV10, optB88-vdW and RPBE are single points on those structures. optB88-vdW is close kin to rev-vdW-DF2, so their agreement shows little. RPBE has no dispersion, so it binds large fragments too weakly, to the slab and to each other. A star marks what is adsorbed. Energies are electronic, with no zero-point energy unless they say so. PET-MAD ran with D3 dispersion. The slab is Ni42Si48, with its lowest 51 atoms held, in a cell of 1.16 nm² by 27.5 Å, with a dipole correction. Its k-mesh is 2×2 shifted for structures and 3×3 shifted for energies, which are extrapolated from a Gaussian smearing of 0.2 eV. Each energy had a search for lower electronic states. rev-vdW-DF2's also tested for a magnet, and the other methods have spin only where it found one. In a bond or a structure the slab's atoms are marked (s) and the layer's (l), and z is from the slab's highest atom under the layer alone. Atoms count as bonded within 1.22 times the sum of their covalent radii plus 0.1 Å, and hollows of different stacking aren't told apart. Wavenumbers are with the slab held still, so by the reduced mass the stretch of a bond to one of its atoms is too low, by up to about half where that atom is much the lighter. The layer is held still too, so the stretch of a heavy atom's bond to one of its light atoms can be several times too low. The layer serves as the surface. Its atoms stay near their places in the lowest arrangement found in which all touch the slab, and none of the slab's moves by over about 1.8 Å. Each energy is taken against that layer alone. Whatever the equation names is added to the whole layer. Whether such a layer would form, or last at a process's temperature, isn't tested here.", "the_layer_alone_in_rev-vdW-DF2": {"copies_by_their_bonds": {"Si to 2 Si": 6, "Si to 2 Ni and 1 Si": 3, "Si to 1 Ni and 2 Si": 3, "Si to 1 Ni and 1 Si": 3}, "contacts_of_bonding_length_between_copies": {"Si–Si": 21}}, "known_errors": ["Against 9 binding energies of H, O and small molecules on Ru, Rh and Ir, derived from measurements, the mean absolute error was 0.33 eV (29% of the mean size) in rev-vdW-DF2, 0.49 (43%) in r²SCAN+rVV10, 0.33 (29%) in optB88-vdW and 0.29 (25%) in RPBE. In rev-vdW-DF2, all of them were too strong. RPBE's error is mostly that of NH₃ and two alkanes, which it binds too weakly or not at all. In rev-vdW-DF2, 7 differences between them of over 0.2 eV (0.61 on average) were 25% off, and 100% had the right sign. So rev-vdW-DF2 missed our pass mark (0.2 eV and 25%, with differences under 50% off and 85% right in sign). Trends between faces are barely tested. No measured case had a halogen, a precursor or a large ligand, or was on Mo or a compound.", "That check is of clean faces. Among spectators only two values were checked, water's binding among O on Ru and CO's barrier to burning among O on Rh (with 0.44 of a layer, against the measured 0.5), and the mean absolute error was 0.18 eV (20% of the mean size) in rev-vdW-DF2, 0.33 (37%) in r²SCAN+rVV10, 0.18 (21%) in optB88-vdW and 0.27 (30%) in RPBE. These are too few for a pass.", "A lower arrangement may exist. A fragment that is no step's reactant has seldom had such a start.", "Of 161 random states and tops on covered faces, a search twice as long from another seed found one lower by over 0.1 eV for 29 (18%), by 1.12 eV at most, and only a higher one for 25. It found one for 1 of the 2 that had none.", "In 14 random cases with no spin in the narrower cells, VASP's r²SCAN+rVV10 gave the saddles' heights over their two ends within 0.008 eV of this program's on average (1.0% of their mean size), and 0.04 eV at worst."], "search": "The learned potential PET-MAD relaxed 112 starts, and then 96 changes to the lowest. Another learned potential relaxed the lowest again, with more starts. DFT relaxed 3 of the proposed structures.", "reaction": "4 CH4(g) + NH3(g) → CH3C(CH3)NC* + 6.5 H2(g)", "its_energy_eV": {"covered": {"rev-vdW-DF2": 4.33, "r²SCAN+rVV10": 4.92, "optB88-vdW": 4.21, "RPBE": 5.9, "range": "1.69 eV, 35% of their mean size (0.71 eV without RPBE)", "signs": "agree"}, "clean": {"rev-vdW-DF2": 3.63, "r²SCAN+rVV10": 4.0, "optB88-vdW": 3.58, "RPBE": 5.23}}, "rise_from_the_clean_face_eV": {"rev-vdW-DF2": 0.7, "r²SCAN+rVV10": 0.92, "optB88-vdW": 0.63, "RPBE": 0.66, "range": "0.29 eV, 40% of their mean size (0.29 eV without RPBE)", "signs": "agree"}, "in_rev-vdW-DF2": {"bonded": "C to 2 Si; N to 1 Si", "bonded_on_the_clean_face": "C to 1 Ni and 2 Si; N to 1 Si", "bonds_to_the_slab_Å": {"C1–Si(l)": [1.83, 1.83], "N2–Si(l)": [1.94]}, "own_bonds_Å": {"C1–N2": 1.43, "N2–C3": 1.31, "C3–C4": 1.49, "C3–C8": 1.49}, "bader_charge_e": -1.89, "bader_charges_e": {"C1": -1.28, "N2": -1.4, "C3": 0.58, "C4": 0.01, "C8": 0.01}, "work_function_eV": {"the_layer_alone": 4.43, "with_it": 3.62}, "structure_Å": "C1 0.00 0.00 2.67; N2 -1.25 0.45 3.19; C3 -1.33 1.13 4.31; C4 -0.11 1.39 5.12; H5 -0.37 1.61 6.16; H6 0.58 0.53 5.05; H7 0.44 2.26 4.71; C8 -2.63 1.68 4.79; H9 -2.73 1.51 5.87; H10 -2.67 2.77 4.63; H11 -3.49 1.23 4.27; Si(l) 0.30 -1.59 1.81; Si(l) 1.10 1.09 1.70; Si(l) -2.68 0.24 1.88"}, "run_times": ["a search for a fragment's layers with the learned potential PET-MAD (111 atoms): 1,681 s on 16 vCPUs (AMD EPYC).", "anneals by molecular dynamics, and relaxations with a learned potential, and not DFT (105 atoms): 44 s on one shared H100.", "relaxations with a learned potential, and not DFT, 2 runs (105 to 116 atoms): 4 to 32 s each on one shared H100.", "rev-vdW-DF2 relaxation of a slab in our DFT code, 7 runs (105 to 116 atoms): 53 to 242 s each on 16 vCPUs (AMD EPYC).", "rev-vdW-DF2 single point on a slab in our DFT code, with a search for lower electronic states, 4 runs (105 to 116 atoms): 46 to 740 s each on 16 vCPUs (AMD EPYC, Intel Xeon).", "a search for a fragment's poses with the learned potential PET-MAD (116 atoms): 1,105 s on 16 vCPUs (AMD EPYC).", "r²SCAN+rVV10 single point on a slab in our DFT code, with a search for lower electronic states, 2 runs (105 to 116 atoms): 355 to 386 s each on 16 vCPUs (Intel Xeon).", "optB88-vdW single point on a slab in our DFT code, with a search for lower electronic states, 2 runs (105 to 116 atoms): 111 to 232 s each on 16 vCPUs (Intel Xeon).", "RPBE single point on a slab in our DFT code, with a search for lower electronic states, 2 runs (105 to 116 atoms): 51 to 66 s each on 16 vCPUs (AMD EPYC, Intel Xeon).", "rev-vdW-DF2 force constants of an adsorbate by finite differences in our DFT code, 2 runs (116 atoms): 1,182 to 1,846 s each on 16 vCPUs (Intel Xeon)."]}